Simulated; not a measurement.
{"formula": "Nb2PS10", "space_group": "P2_12_12", "property": "surface energy and band edges", "of": {"face": "(0 2 1)", "termination": "P, with S at 0.44 Å, S at 0.53 Å and 8 S at 0.96 Å beneath it as cut"}, "method": {"name": "r²SCAN+rVV10 on a slab", "program": "dft", "known_error": "In our r²SCAN tests on ten faces, ionisation energies were 0.8 eV too low on average and up to 1.7 (MgO and ZnO), and seven faces' affinities 0.4 eV off on average and up to 1.2; the surface energy is untested."}, "notes": ["The band edges given are the crystal's own.", "Broken P–S bonds may be left dangling, and a face that rebonds can have a far lower energy and other band edges.", "The surface stress is rough: in our test on one face of a metal, it went from 0.8 to 1.9 N/m with the mesh and the thickness.", "Layers, chains or molecules can stay where the learned potential left them, with forces under the limit, so the outer atoms' moves are unsure.", "The cut isn't flat, but goes round some atoms.", "The cut breaks 0.8 P–S (2.11 Å) bonds per nm², for the two new faces together.", "The slab is bare and stoichiometric. A learned potential (PET-OMat) chose its cut and starting positions, from which r²SCAN+rVV10 relaxed it, with its middle held. A reconstruction may have been missed.", "The remaining notes are on the crystal's structure and ground state.", "The gap in r²SCAN+rVV10 is typically 20 to 30% too narrow, by our tests."], "caution": "Some of these results are doubtful; see the notes after them.", "structure": {"cell": {"a": 12.991, "b": 13.84, "c": 7.195}, "sites": [["Nb", "4c", 0.0827, 0.2457, 0.4394], ["Nb", "4c", 0.2093, 0.748, 0.4314], ["P", "4c", 0.0571, 0.6539, 0.1226], ["S", "4c", 0.0601, 0.6187, 0.3997], ["S", "4c", 0.0663, 0.8128, 0.6464], ["S", "4c", 0.0655, 0.8765, 0.3901], ["S", "4c", 0.0716, 0.5327, 0.9455], ["S", "4c", 0.0736, 0.2718, 0.0804], ["S", "4c", 0.1508, 0.357, 0.6815], ["S", "4c", 0.1704, 0.1074, 0.5959], ["S", "4c", 0.1902, 0.7238, 0.0713], ["S", "4c", 0.2001, 0.3869, 0.4196], ["S", "4c", 0.2211, 0.1325, 0.3328]], "relaxed_in": "r²SCAN+rVV10", "starting_structure": "a measured one from the Crystallography Open Database", "slab": {"atoms": 260, "thickness_A": 24.9, "surface_cell": {"a": 12.99, "b": 19.97, "gamma": 90.0}}}, "values": {"surface_energy_J_per_m2": 0.27, "ionisation_energy_eV": 5.57, "electron_affinity_eV": 3.92, "work_function_eV": 5.42, "gap_at_face_eV": 0.0, "tensile_surface_stress_averaged_over_directions_N_per_m": 0.1, "outer_atoms_move_out_from_slab_middle_A": {"P": -0.01}}, "ground_state": {"method": "r²SCAN+rVV10", "program": "dft", "energy_above_hull_meV_per_atom": 0, "magnetic_order": "none"}, "notes_on_the_results": {"notes": ["The face has states of its own at the Fermi level. Moments or a larger reconstruction could open a gap and lower the energy.", "A calculation of the band edges in HSE06 failed."]}, "run_times": {"this_property": ["The learned potential PET-OMat, first guess at the structure, which DFT may not use (52 atoms): 17 s on 4 vCPUs (AMD EPYC).", "The learned potential PET-OMat, screening and relaxations of candidate slabs, 6 runs: from 12 s (at most 128 atoms) to 12 min (at most 128 atoms, 9 faces) on 16 vCPUs (AMD EPYC), summing to 35 min.", "r²SCAN+rVV10 relaxation in a fixed cell, 5 runs (cell with vacuum): from 8.9 min (52 atoms, 18 k-points, 3 steps) to 2.5 h (156 atoms, 2 k-points, 14 steps) on 16 vCPUs (AMD EPYC), summing to 4.5 h.", "r²SCAN+rVV10 relaxation in a fixed cell, 3 runs (cell with vacuum): from 21 min (156 atoms, 4 k-points, 4 steps) to 4.9 h (260 atoms, 6 k-points, 8 steps) on 32 vCPUs, summing to 6.2 h.", "r²SCAN+rVV10 single point, 9 runs: from 44 s (52 atoms, 16 k-points) to 9.5 min (52 atoms, 220 k-points) on 16 vCPUs (AMD EPYC), summing to 34 min.", "r²SCAN+rVV10 single point, 6 runs (cell with vacuum): from 6.5 min (156 atoms, 4 k-points) to 86 min (156 atoms, 20 k-points) on 32 vCPUs, summing to 3.6 h.", "r²SCAN+rVV10 single point with band energies, 2 runs (cell with vacuum): 38 min (156 atoms, 4 k-points, bands at 12 k-points) and 1.7 h (260 atoms, 15 k-points, bands at 9 k-points) on 32 vCPUs (AMD EPYC).", "r²SCAN+rVV10 single point with band energies, 2 runs (52 atoms, bands at 1 k-point): 50 s (8 k-points) and 62 s (12 k-points) on 16 vCPUs.", "HSE06 single point with band energies (52 atoms, 4 k-points, bands at 3 k-points): 5.1 min on 32 vCPUs (AMD EPYC).", "HSE06 single point, 2 runs (cell with vacuum): 9.4 min (104 atoms, 1 k-point) and 40 min (52 atoms, 6 k-points) on 16 vCPUs (AMD EPYC).", "HSE06 single point, out of memory (156 atoms, 4 k-points, cell with vacuum): 75 s on 16 vCPUs (AMD EPYC).", "Together these used 492 vCPU-hours.", "These runs were for 4 cuts of its faces together."]}}